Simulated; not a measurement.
{"formula": "Y2BiWO8", "space_group": "Cmmm", "property": "phonon spectrum", "method": {"name": "harmonic phonons by finite displacements in r²SCAN", "program": "Our DFT code for the forces and phonopy 4.13 for the interpolation, with our own scripts for the force constants and sums", "known_error": "In our tests of r²SCAN, 11 of 136 crystals with a measured structure had an imaginary mode, and in 7 crystals whose lowest mode was at 20i to 73i cm⁻¹, VASP's lay within 9 cm⁻¹ of it."}, "notes": ["The force constants are from frozen waves at 6 distinct wavevectors, on a superlattice that is at least 9 Å across.", "The electrons are smeared by 0.15 eV, which weakens any anomaly that comes from the Fermi surface.", "The zone's boundary is listed only where a wave doubles the cell.", "In a metal an imaginary mode can depend on the functional: in our test on a compound without moments, one of about 70i cm⁻¹ in r²SCAN was a real 75 in PBEsol.", "The k-points can move a metal's low modes far: in our tests a denser mesh raised one by half in one metal, and made a large imaginary one real in another.", "The dispersion's lines are in the reciprocal axes of the conventional cell, and run from Γ up to the wave that doubles the primitive cell. A point with * is interpolated, which is least sure for the lowest branches, and can make a real mode imaginary. On a superlattice under 10 Å across, a low mode with * can be off by half or more, as one was in our test of HfVGe.", "A negative frequency is an imaginary one.", "Wavevectors q are in the reciprocal axes of the conventional cell.", "The vibrations are calculated without spin–orbit coupling, which can shift them with such heavy atoms."], "caution": "Some of these results are doubtful; see the notes after them.", "structure": {"cell": {"a": 6.952, "b": 7.158, "c": 6.751}, "sites": [["Y", "4k", 0, 0, 0.2575], ["Bi", "2b", 0.5, 0, 0], ["W", "2c", 0.5, 0, 0.5], ["O", "4g", 0.1944, 0, 0], ["O", "4h", 0.2252, 0, 0.5], ["O", "8n", 0, 0.3185, 0.2854]], "relaxed_in": "r²SCAN", "starting_structure": "a calculated one from the Alexandria database"}, "values": {"has_imaginary_modes": true, "most_imaginary_frequency_cm-1": -472, "most_imaginary_at": "q = (1/2, 1/2, 1/2)", "highest_frequency_cm-1": 823, "optical_frequencies_at_gamma_cm-1": [-43, 17, 98, 102, 132, 141, 150, 164, 185, 188, 219, 232, 252, 268, 272, 278, 301, 306, 327, 394, 397, 430, 448, 449, 469, 470, 517, 533, 537, 576, 620, 630, 813], "frequencies_at_zone_boundary_cm-1": {"q = (1/2, 1/2, 1/2)": [-472, 75, 99, 106, 110, 111, 116, 146, 148, 150, 171, 172, 206, 209, 212, 213, 231, 236, 264, 264, 308, 366, 377, 392, 407, 428, 438, 451, 465, 499, 508, 583, 584, 621, 680, 800], "q = (0, 0, 1/2)": [-294, 42, 47, 73, 75, 129, 141, 141, 156, 160, 164, 165, 176, 185, 206, 210, 230, 233, 264, 298, 307, 373, 393, 421, 427, 431, 438, 458, 466, 531, 532, 542, 560, 604, 661, 810], "q = (1, 0, 1/2)": [-236, 29, 48, 64, 87, 131, 142, 144, 156, 160, 163, 176, 188, 194, 208, 210, 247, 251, 264, 284, 354, 359, 385, 396, 411, 427, 439, 457, 462, 472, 528, 528, 540, 654, 690, 803], "q = (1/2, 1/2, 0)": [-46, 38, 96, 110, 111, 115, 118, 124, 133, 137, 152, 178, 191, 197, 230, 249, 254, 280, 286, 303, 311, 332, 370, 382, 388, 422, 433, 456, 497, 500, 512, 578, 587, 606, 704, 800], "q = (1, 0, 0)": [-36, -20, 39, 44, 66, 95, 104, 146, 154, 154, 160, 162, 190, 192, 243, 247, 252, 276, 281, 329, 355, 370, 372, 373, 373, 435, 446, 463, 471, 486, 514, 530, 543, 635, 709, 802]}, "dispersion_cm-1": {"(ζ, 0, 0)": {"ζ = 0": [-43, 0, 0, 0, 17, 98, 102, 132, 141, 150, 164, 185, 188, 219, 232, 252, 268, 272, 278, 301, 306, 327, 394, 397, 430, 448, 449, 469, 470, 517, 533, 537, 576, 620, 630, 813], "ζ = 1/2*": [-38, 35, 66, 87, 113, 120, 124, 137, 144, 148, 150, 150, 201, 207, 254, 257, 261, 266, 280, 302, 318, 331, 344, 385, 389, 422, 432, 455, 499, 507, 510, 541, 590, 637, 675, 822], "ζ = 1": [-36, -20, 39, 44, 66, 95, 104, 146, 154, 154, 160, 162, 190, 192, 243, 247, 252, 276, 281, 329, 355, 370, 372, 373, 373, 435, 446, 463, 471, 486, 514, 530, 543, 635, 709, 802]}, "(0, ζ, 0)": {"ζ = 0": [-43, 0, 0, 0, 17, 98, 102, 132, 141, 150, 164, 185, 188, 219, 232, 252, 268, 272, 278, 301, 306, 327, 394, 397, 430, 448, 449, 469, 470, 517, 533, 537, 576, 620, 630, 813], "ζ = 5/12*": [-47, -46, 33, 58, 87, 88, 116, 116, 153, 156, 165, 181, 190, 194, 202, 251, 256, 275, 300, 319, 323, 324, 389, 397, 432, 444, 448, 455, 491, 494, 532, 551, 572, 606, 647, 806], "ζ = 1/2*": [-47, -44, 35, 67, 83, 98, 116, 121, 146, 159, 164, 168, 187, 200, 204, 251, 253, 276, 302, 325, 326, 328, 387, 396, 433, 434, 448, 457, 486, 495, 531, 543, 574, 604, 662, 803], "ζ = 1": [-36, -20, 39, 44, 66, 95, 104, 146, 154, 154, 160, 162, 190, 192, 243, 247, 252, 276, 281, 329, 355, 370, 372, 373, 373, 435, 446, 463, 471, 486, 514, 530, 543, 635, 709, 802]}, "(0, 0, ζ)": {"ζ = 0": [-43, 0, 0, 0, 17, 98, 102, 132, 141, 150, 164, 185, 188, 219, 232, 252, 268, 272, 278, 301, 306, 327, 394, 397, 430, 448, 449, 469, 470, 517, 533, 537, 576, 620, 630, 813], "ζ = 1/4*": [-174, 28, 40, 42, 80, 92, 114, 133, 145, 153, 155, 184, 184, 192, 212, 228, 251, 258, 266, 286, 306, 357, 395, 409, 425, 437, 459, 461, 464, 527, 532, 535, 567, 607, 653, 811], "ζ = 1/2": [-294, 42, 47, 73, 75, 129, 141, 141, 156, 160, 164, 165, 176, 185, 206, 210, 230, 233, 264, 298, 307, 373, 393, 421, 427, 431, 438, 458, 466, 531, 532, 542, 560, 604, 661, 810]}}, "density_of_states": {"bin_width_cm-1": 50, "percent_of_modes": [2, 8, 12, 12, 7, 9, 4, 8, 8, 7, 6, 4, 3, 2, 0, 0, 2], "percent_imaginary": 2.9}, "mean_frequency_cm-1": null, "zero_point_energy_meV_per_atom": null, "vibrational_entropy_J_per_K_mol_atoms": null, "isochoric_heat_capacity_J_per_K_mol_atoms": null}, "ground_state": {"method": "r²SCAN", "program": "our DFT code", "energy_above_hull_meV_per_atom": 131, "magnetic_order": "none"}, "notes_on_the_results": {"notes": ["The imaginary modes weren't calculated again with more k-points, although too few can make one where the bands are steep.", "There are imaginary modes at 6 of the 6 wavevectors that were calculated. The lowest calculated mode is 472i cm⁻¹ at q = (1/2, 1/2, 1/2). It has 95% of its kinetic energy on O. O moves furthest. So the crystal, as calculated, would distort at 0 K.", "The sums over the modes don't count as values, since they need every mode to be real. With every imaginary mode, which is 2.9% of all, taken as a real one of the same size, the sums over the zone give a mean frequency of 314 cm⁻¹, a zero-point energy of 58.5 meV per atom, and at 298 K an entropy of 23.0 and a heat capacity of 20.0 J/(K·mol of atoms). The lowest gap in the spectrum runs from 596 to 604 cm⁻¹.", "It's calculated as a metal, without LO–TO splitting, so if the real crystal has a gap, the top of each band of modes may be too low.", "The remaining notes are on the crystal's structure and ground state.", "The ground state's Fermi level lies about 0.9 eV below a gap of about 1.2 eV, with 1 hole between them for every 12 atoms."]}, "run_times": {"this_property": ["Our DFT code, r²SCAN single point (12 atoms, 480 k-points): 45 s on 4 vCPUs (Intel Xeon).", "Our DFT code, r²SCAN single point, 54 runs: from 21 s (12 atoms, 480 k-points) to 1.9 min (24 atoms, 240 k-points) on 16 vCPUs, summing to 56 min.", "phonopy, phonon spectrum and thermal properties from given force constants (12 atoms): 2 s on 4 vCPUs (AMD EPYC).", "phonopy, phonon density of states from given force constants (12 atoms): 1 s on 4 vCPUs (AMD EPYC).", "phonopy, phonon dispersion from given force constants (12 atoms): 1 s on 4 vCPUs (AMD EPYC).", "Together these used 15 vCPU-hours."]}}